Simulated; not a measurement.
{"formula": "CsUCl5", "space_group": "C2/c", "property": "electric field gradients and quadrupole couplings", "method": {"name": "r²SCAN+U (U = 1 eV on uranium)", "program": "dft", "known_error": "In our tests on 74 crystals, none a known magnet or with a U, 83 quadrupole couplings lay typically 10% from the measured ones, but small ones can be far off, and in four salts with nearly degenerate d orbitals Fe's Mössbauer splittings were mostly 1.6 to 3 times too large."}, "notes": ["The gradients are for atoms at rest. Vzz is the tensor's principal value of largest size. A coupling is the size of eQVzz/h, for the isotope's tabulated quadrupole moment Q (Stone, IAEA, INDC(NDS)-0833, 2021). A site's number counts its element's sites in the structure's order.", "Spin–orbit coupling is left out, which can move the gradients at and beside U. In our tests it moved some heavy elements' by next to nothing, and Bi's in Bi₂Se₃ by over half.", "The gradients are those of the magnetic state, whose order, uneven filling of the orbitals or slight distortion can give a site a gradient or an asymmetry that the structure's symmetry forbids. Where it makes a site's atoms differ, the largest is given. An NQR line leaves out the hyperfine field of that order, which would split it.", "The remaining notes are on the crystal's structure and ground state.", "The ground state's moments on uranium are the spins alone, without the orbital moments that spin–orbit coupling brings. The real moments on uranium, and their order, may be quite different, or they may vanish.", "In our tests on UO₂, CeO₂ and CeF₃, the gap in r²SCAN+U was about 1 to 3 eV too narrow (against the measured gaps in Chen and Kaltsoyannis, J. Phys. Chem. C 126, 11426, 2022; Lukens et al., Chemical Science, 2023; and Itoh et al., Journal of Luminescence, 2009).", "With spin–orbit coupling a gap in r²SCAN+U is usually too narrow, so it needn't be nearer the real one than the gap without.", "r²SCAN+U can choose the wrong magnetic order, or give one to a crystal that really has none."], "caution": "The crystal's structure or ground state is in some doubt; see the notes after the results.", "values": {"sites": {"Cs": {"Vzz_1e21_V_per_m2": -2.56, "asymmetry": 0.1, "isotope": "133Cs", "quadrupole_coupling_size_MHz": 0.213, "highest_NQR_line_MHz": 0.046}, "U": {"Vzz_1e21_V_per_m2": null}, "Cl1": {"Vzz_1e21_V_per_m2": 8.84, "asymmetry": 0.31, "Vzz_axis": "along c (towards a neighbouring U)", "isotope": "35Cl", "quadrupole_coupling_size_MHz": 17.5, "highest_NQR_line_MHz": 8.86}, "Cl2": {"Vzz_1e21_V_per_m2": 3.36, "asymmetry": 0.77, "Vzz_axis": "towards a neighbouring U", "isotope": "35Cl", "quadrupole_coupling_size_MHz": 6.64, "highest_NQR_line_MHz": 3.63}, "Cl3": {"Vzz_1e21_V_per_m2": 3.11, "asymmetry": 0.18, "Vzz_axis": "towards a neighbouring U", "isotope": "35Cl", "quadrupole_coupling_size_MHz": 6.14, "highest_NQR_line_MHz": 3.09}}}, "structure": {"cell": {"a": 12.36, "b": 7.837, "c": 11.125, "beta": 114.55}, "sites": [["Cs", "4e", 0, 0.4974, 0.25], ["U", "4a", 0, 0, 0], ["Cl", "4e", 0, 0.0286, 0.25], ["Cl", "8f", 0.1256, 0.2774, 0.0487], ["Cl", "8f", 0.1851, 0.1892, 0.6069]], "relaxed_in": "r²SCAN+U (U = 1 eV on uranium)", "starting_structure": "a calculated one from the Alexandria database"}, "ground_state": {"method": "r²SCAN+U", "program": "dft", "energy_above_hull_meV_per_atom": 37, "magnetic_order": "antiferromagnetic"}, "notes_on_the_results": {"notes": ["In 10²¹ V/m², Vzz comes out as +29.5 (asymmetry 0.52) at U. That isn't given as a value, since the f shell may be partly filled, and this calculation can't be relied on for which of its orbitals are filled.", "By Löwdin's projections, Cl1's p orbital along the axis of Vzz holds 1.69 electrons, and the two across it 1.85 each on average; Cl2's p orbital along the axis of Vzz holds 1.73 electrons, and the two across it 1.81 each on average; Cl3's p orbital along the axis of Vzz holds 1.72 electrons, and the two across it 1.81 each on average. These counts move charge from anions to cations, so they compare only between sites with like neighbours, and to about 0.03 electron. In our tests an imbalance of under 0.2 electron followed the gradient poorly.", "The remaining notes are on the crystal's structure and ground state.", "The crystal's relaxation moved far from the starting structure.", "The electrons with a U may settle in several states, and this is the lowest that a search found in this cell."]}, "run_times": {"this_property": ["r²SCAN+U single point with electric field gradients (14 atoms, 75 k-points, spin-polarised): 47 s on 16 vCPUs (AMD EPYC).", "r²SCAN+U single point (14 atoms, 75 k-points, spin-polarised): 47 s on 16 vCPUs (AMD EPYC).", "Together these used 25 vCPU-minutes."]}}